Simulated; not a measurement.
{"formula": "AgUBr6", "space_group": "C2", "property": "effective masses", "method": {"name": "r²SCAN+rVV10 without spin–orbit coupling or phonons, as the bare bands' conductivity masses, averaged over each edge's carriers at 300 K", "program": "The DFT code and BoltzTraP2 26.3.1"}, "notes": ["A carrier's mass is the harmonic mean over directions.", "The distance to the next band is the least at one k-point, among the states within 0.1 eV of the edge.", "The moments are held in their order, which a real crystal may have lost at 300 K. Another order, even of nearly the same energy, can halve or double a heavy mass.", "In reality an actinide's 5f bands are much changed by spin–orbit coupling and by correlation, which are left out, so the figures for any edge that is made of them are only a rough guide.", "The remaining notes are on the crystal's structure and ground state.", "A partly filled 5f shell has several states in r²SCAN, and a calculation can end in one that is up to 0.1 eV per atom above the lowest, with another gap and another ranking of the magnetic orders.", "The ground state's moments on uranium are the spins alone, without the orbital moments that spin–orbit coupling brings. The real moments on uranium, and their order, may be quite different, or they may vanish.", "r²SCAN puts the filled 5f levels of uranium too high and the empty ones too low, so the real gap may be much wider than r²SCAN's, as it was by 1.5 to 2 eV in our tests of three dioxides.", "With spin–orbit coupling a gap in r²SCAN+rVV10 is usually too narrow, so it needn't be nearer the real one than the gap without.", "r²SCAN+rVV10 can choose the wrong magnetic order, or give one to a crystal that really has none."], "caution": "Some of these results are doubtful; see the notes after them.", "values": {"electron_mass_mₑ": 14, "electron_masses_by_direction_mₑ": {"at 8° from [101]": 11, "along b": 12, "at 7° from [10−1]": 23}, "electron_density_of_states_mass_mₑ": 8.9, "effective_density_of_conduction_states_at_300_K_per_cm3": 6.6e+20, "distance_to_the_next_conduction_band_of_its_spin_eV": 0.0, "hole_mass_mₑ": 9.8, "hole_masses_by_direction_mₑ": {"at 7° from [10−1]": 4.6, "at 8° from [101]": 15, "along b": 42}, "hole_density_of_states_mass_mₑ": 14, "effective_density_of_valence_states_at_300_K_per_cm3": 1.3e+21, "distance_to_the_next_valence_band_of_its_spin_eV": 0.0}, "structure": {"cell": {"a": 6.801, "b": 11.667, "c": 6.686, "beta": 108.61}, "sites": [["Ag", "2a", 0, 0, 0], ["U", "2b", 0, 0.1505, 0.5], ["Br", "4c", 0.234, 0.3106, 0.753], ["Br", "4c", 0.2426, 0.9849, 0.7433], ["Br", "4c", 0.2377, 0.6562, 0.7292]], "relaxed_in": "r²SCAN+rVV10", "starting_structure": "a calculated one, made by putting other elements into a structure from the Materials Project or the Crystallography Open Database and relaxing it with the learned potential PET-OMat"}, "ground_state": {"method": "r²SCAN+rVV10", "program": "dft", "energy_above_hull_meV_per_atom": 0, "magnetic_order": "antiferromagnetic", "kind_of_order_is_decided_in_this_method": false}, "notes_on_the_results": {"notes": ["The magnetic cell is twice as large as the crystal's primitive cell. That folds the bands, so the next band can be the same one, brought from another wavevector.", "The remaining notes are on the crystal's structure and ground state.", "The crystal's relaxation moved far from the starting structure.", "The crystal's strongest bonds, judged by their lengths, formed chains before its relaxation, and now form a three-dimensional network.", "The magnetic order is undecided, since the lowest states are too close to rank with confidence.", "The gap depends on the order: in r²SCAN+rVV10 and on the same k-points, another state, with a net moment of 1.0 μB per formula unit, has a gap that is 0.07 eV narrower."], "on_the_method": {"known_error": "We have no test on magnets or on bands as narrow as its electrons' and holes', whose masses depend strongly on the functional, and whose real carriers often hop as small polarons."}}, "run_times": {"this_property": ["r²SCAN+rVV10 single point with band energies, 6 runs (16 atoms, 96 k-points, spin-polarised): from 44 s (bands at 34 k-points) to 2.6 min (bands at 320 k-points) on 16 vCPUs (Intel Xeon), summing to 9.6 min.", "BoltzTraP2, band interpolation and Boltzmann transport (16 atoms, 28 bands, 420 irreducible k-points): 10 s on 4 vCPUs (AMD EPYC).", "Together these used 2.6 vCPU-hours."]}}